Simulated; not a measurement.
{"formula": "V6O7F5", "space_group": "C2", "property": "plasma frequency and Fermi velocity", "method": {"name": "r²SCAN+U (U = 1 eV on V)", "program": "The DFT code and BoltzTraP2 26.3.1", "known_error": "In our tests on 28 metals, its plasma frequencies missed the measured ones by 13% in the median and were mostly too high, most of all in the magnets Fe and FeSn, at 1.7 and 2.6 times the measured."}, "notes": ["BoltzTraP2 interpolated the bands from 741 irreducible k-points. The sums over the Fermi surface are at 300 K, without spin–orbit coupling. The plasma frequency is Drude's, unscreened. All electrons are taken to have one mean free path λ, which isn't calculated. Correlations that make electrons heavier are left out.", "These figures depend on the U, and this method can leave a real Mott insulator metallic.", "These are the figures of the magnetic order that is given, and can change much with that order.", "The remaining notes are on the crystal's structure and ground state.", "r²SCAN+U can choose the wrong magnetic order, or give one to a crystal that really has none."], "caution": "Some of these results are doubtful; see the notes after them.", "values": {"plasma_frequency_eV": 0.29, "rms_fermi_velocity_1e5_m_per_s": 0.49, "resistivity_times_mean_free_path_1e-16_ohm_m2": 306, "lowest_plasma_frequency_eV": 0.22, "highest_plasma_frequency_eV": 0.38, "resistivity_times_mean_free_path_along_best_axis_1e-16_ohm_m2": 195, "resistivity_times_mean_free_path_along_worst_axis_1e-16_ohm_m2": 467, "spin_polarisation_of_current_percent": 100}, "structure": {"cell": {"a": 6.65, "b": 6.371, "c": 9.13, "beta": 90.22}, "sites": [["V", "2a", 0, 0, 0], ["V", "2b", 0, 0.5324, 0.5], ["V", "4c", 0.0079, 0.0305, 0.3256], ["V", "4c", 0.0283, 0.5322, 0.8244], ["O", "2a", 0, 0.7095, 0], ["O", "4c", 0.0067, 0.3341, 0.6608], ["O", "4c", 0.007, 0.7306, 0.6595], ["O", "4c", 0.1874, 0.029, 0.166], ["F", "2a", 0, 0.3206, 0], ["F", "4c", 0.1956, 0.0329, 0.5022], ["F", "4c", 0.2083, 0.0219, 0.8344]], "relaxed_in": "r²SCAN+U (U = 1 eV on V)", "starting_structure": "a calculated one from the Materials Project"}, "ground_state": {"method": "r²SCAN+U", "program": "dft", "energy_above_hull_meV_per_atom": 29, "magnetic_order": "ferromagnetic"}, "notes_on_the_results": {"notes": ["The plasma frequency is 0.38 eV along b, 0.25 at 17° from a and 0.22 at 17° from the normal to the ab plane, with a root mean square of 0.29.", "The resistivity times λ is 195 × 10⁻¹⁶ Ω m² along b, 394 at 17° from a and 467 at 17° from the normal to the ab plane, with a harmonic mean of 306.", "The mean plasma frequency is 0.29 eV for the majority spin and 0.00 eV for the minority spin, which add in squares. In these sums the two spins have 0.15 and 0.00 states per eV and atom. With one relaxation time, the current's spin polarisation is 100%, in favour of the majority spin.", "In this method it has few carriers, whose number rests on a slight overlap of the bands, so these figures are only rough.", "The remaining notes are on the crystal's structure and ground state.", "The crystal comes out as a metal with its U, which suits insulators: a U favours moments, and an order of charges or orbitals that would open a gap can be missed."]}, "run_times": {"this_property": ["r²SCAN+U single point with band energies, 5 runs (18 atoms, 512 k-points, spin-polarised): from 62 s (bands at 113 k-points) to 2.1 min (bands at 741 k-points) on 16 vCPUs (AMD EPYC), summing to 8.0 min.", "BoltzTraP2, band interpolation and Boltzmann transport, 3 runs (18 atoms, 5 bands): from 3 s (113 irreducible k-points) to 6 s (741 irreducible k-points) on 4 vCPUs (AMD EPYC), summing to 12 s.", "Together these used 2.1 vCPU-hours."]}}